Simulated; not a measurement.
{"formula": "ThOTe", "space_group": "P4/nmm", "property": "band gap under pressure", "method": {"name": "r²SCAN, from cells of slightly less and more volume with the shape and atoms relaxed, at 0 K", "program": "dft", "known_error": "In our tests of r²SCAN on nine mostly stiff crystals without moments, the gap's dE/d ln V was on average 1.0 eV from the measured one and its dE/dP 7 meV per GPa, though a soft crystal's error per GPa can be many times that."}, "notes": ["The slopes leave out spin–orbit coupling, which can change them.", "The remaining notes are on the crystal's structure and ground state.", "With spin–orbit coupling a gap in r²SCAN is usually too narrow, so it needn't be nearer the real one than the gap without."], "caution": "The crystal's structure or ground state is in some doubt; see the notes after the results.", "values": {"gap_slope_with_pressure_meV_per_GPa": null, "gap_slope_with_log_volume_eV": 2.33, "least_direct_gap_slope_with_log_volume_eV": 2.33, "hydrostatic_bulk_modulus_GPa": null}, "structure": {"origin_choice": 2, "cell": {"a": 4.041, "c": 8.969}, "sites": [["Th", "2c", 0.25, 0.25, 0.1466], ["O", "2a", 0.75, 0.25, 0], ["Te", "2c", 0.25, 0.25, 0.6724]], "relaxed_in": "r²SCAN", "starting_structure": "a measured one from the Crystallography Open Database"}, "ground_state": {"method": "r²SCAN", "program": "dft", "energy_above_hull_meV_per_atom": 0, "band_gap_eV": 1.1, "band_gap_with_spin_orbit_eV": 0.79, "magnetic_order": "none"}, "notes_on_the_results": {"notes": ["With 2% less and more volume (steps of 0.02 in ln V), and the shape and atoms relaxed, the pressure changes by +0.35 and −0.29 GPa, which is a bulk modulus of 15.8 GPa. Each 1% of volume changes a by 0.00% and c by 1.01%. Since layers, chains and molecules are too easily squeezed without dispersion forces, that modulus can't be trusted, and nor can a slope per GPa, so neither counts as a result.", "The r²SCAN gap changes by −51 meV when squeezed and by +42 meV when stretched, so dE/d ln V is 2.33 eV and dE/dP is −147.2 meV per GPa.", "The gap stays direct, so the least direct gap has nearly the same slope.", "The remaining notes are on the crystal's structure and ground state.", "The crystal's relaxation moved far from the starting structure.", "Its volume ends 14% larger and its cell's c ends 19% longer than in the measured structure from which it began, which is beyond the usual error.", "At its size, the gap in r²SCAN is typically 20 to 40% too narrow, by our tests, and can be under half the real one."]}, "run_times": {"this_property": ["r²SCAN relaxation in a fixed cell, 5 runs (6 atoms, 294 k-points): from 14 s (1 step) to 24 s (4 steps) on 4 vCPUs (AMD EPYC), summing to 96 s.", "r²SCAN single point with band energies, 3 runs (6 atoms, 64 k-points, bands at 24 k-points): 7 to 9 s each on 4 vCPUs (AMD EPYC), summing to 25 s.", "Together these used 8.1 vCPU-minutes."]}}